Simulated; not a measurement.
{"formula": "SrSnF4", "space_group": "P4/nmm", "property": "spin–orbit splittings at the band edges", "method": {"name": "r²SCAN with spin–orbit coupling", "program": "dft", "known_error": "In our tests on 11 semiconductors with no atom heavier than tellurium, r²SCAN's split-off energies were typically 5% under the measured ones (in Carrier and Wei, arXiv:cond-mat/0403409), while its gaps are usually too narrow, and its spin splittings have had only one test against measurement (Sakano et al., arXiv:1205.3005)."}, "notes": ["The bands, and so the gap, were made self-consistent with spin–orbit coupling, with no atom moved.", "The crystal has an inversion, which with time reversal keeps every level twofold, so no band's spins are split.", "Coordinates of k are in the reciprocal axes of the conventional cell.", "The remaining notes are on the crystal's structure and ground state.", "The gap of a halide in r²SCAN+rVV10 is typically 25 to 35% too narrow, by our tests."], "caution": "The crystal's structure or ground state is in some doubt; see the notes after the results.", "structure": {"origin_choice": 2, "cell": {"a": 4.232, "c": 10.268}, "sites": [["Sr", "2c", 0.25, 0.25, 0.1224], ["Sn", "2c", 0.25, 0.25, 0.628], ["F", "2a", 0.75, 0.25, 0], ["F", "2c", 0.25, 0.25, 0.8291], ["F", "4f", 0.75, 0.25, 0.303]], "relaxed_in": "r²SCAN+rVV10", "starting_structure": "a calculated one from the Materials Cloud three-dimensional crystals database, as copied in the data set Massive Atomic Diversity"}, "values": {"r²SCAN_gap_without_the_coupling_eV": 3.72, "r²SCAN_gap_with_the_coupling_eV": 3.71, "valence_top_at": "near k = (0.21, 0.21, 0)", "conduction_bottom_at": "M", "valence_spin_splitting_meV": 0, "valence_spin_splitting_coefficient_α_eV_Å": 0, "conduction_spin_splitting_meV": 0, "conduction_spin_splitting_coefficient_α_eV_Å": 0}, "ground_state": {"method": "r²SCAN+rVV10", "program": "dft", "energy_above_hull_meV_per_atom": 15, "magnetic_order": "none"}, "notes_on_the_results": {"notes": ["Without the coupling, neither edge is a threefold level that lies clear of the other bands, so no split-off energy is given.", "The remaining notes are on the crystal's structure and ground state.", "Learned potentials relaxed some other structures of this formula and put them higher, and DFT didn't calculate them, so one may still be lower."]}, "run_times": {"this_property": ["r²SCAN single point, 2 runs (12 atoms): 2 s (64 k-points) and 6 s (196 k-points) on 4 vCPUs (AMD EPYC).", "r²SCAN single point with band energies, 4 runs (12 atoms, 64 k-points): from 3 s (bands at 4 k-points) to 9 s (bands at 60 k-points) on 4 vCPUs (AMD EPYC), summing to 21 s.", "r²SCAN+SOC single point with band energies (12 atoms, 64 k-points, with a search for the band edges): 51 s on 16 vCPUs (AMD EPYC).", "Together these used 16 vCPU-minutes."]}}